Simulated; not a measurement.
{"reaction": "ScCp2(OMe) → ScCp2 + OMe", "what": "Loss of OMe from bis(cyclopentadienyl)(methoxo)scandium as a radical, in the gas", "ligands": {"Cp": "cyclopentadienyl", "OMe": "methoxo"}, "about": "Each species is calculated as one uncharged molecule in vacuum, in its lowest form found, whatever its form in a real solid, liquid or vapour. Molecules are chosen to fill series, and some have never been made.", "series": ["Loss of OMe from MCp2(OMe) as a radical, in the gas", "Loss of X from ScCp2X as a radical, in the gas", "Loss of OMe from Sc(OMe)Z2 as a radical, in the gas"], "method": {"program": "The DFT code, in Gaussian basis sets, with all electrons and scalar relativity (X2C).", "structures": "Shapes, conformers and spins were searched with the learned potential OrbMol-v2. The lowest few of each spin were then relaxed in PBE0-D3(BJ), which also gave the harmonic vibrations. That used x2c-TZVPPall on C and H, and the energies' basis on other atoms.", "energies": "Single points on those structures, each with a search for lower electronic states, in x2c-TZVPPall (quadruple zeta from K on) with added diffuse functions, and with no counterpoise correction. Open shells are unrestricted, and so is a singlet where that lowers it. Each species has the spin that is lowest in ωB97M-V, which is the main method. ωB97M(2) is a double hybrid. Its second-order term can fail badly for a partly filled d shell, above all in the first row.", "CCSD(T)": "On restricted Hartree–Fock orbitals, in x2c-TZVPPall, plus MP2's change on going to x2c-QZVPPall with added diffuse functions. Hf to Hg instead have cc-pwCVTZ-PP and cc-pwCVQZ-PP, with core potentials. The valence is correlated, with any shells just under it, and the rest is frozen. It isn't extrapolated to a complete basis.", "thermal_terms": "An ideal gas at 1 bar, of rigid rotors with PBE0-D3(BJ)'s unscaled harmonic vibrations. The entropy of modes under about 100 cm⁻¹ is damped by Grimme's formula. Only one conformer counts, so entropies and free energies of floppy molecules are rough. All the methods share these terms, and the spin–orbit shift.", "charges_and_bond_orders": "Intrinsic charges and spin populations come from the DFT code's own form of intrinsic atomic orbitals, and bond orders are Wiberg–Mayer indices in similar orbitals.", "spin_orbit_coupling": "Only degenerate radicals' first-order lowering is counted, from their PBE0 orbitals, or for a free atom from the DFT code's built-in PBE atom."}, "check_against_measurements": "This reaction counts as unchecked, as the check had too few cases like it. On 30 measured transition metals' bond enthalpies (nearly all to F, Cl or methyl, and none of them to Zr or Hf), ωB97M-V is off by a mean of 18 kJ/mol (4.8%), and passes the marks that were set beforehand.", "check_of_the_search": "Of 139 random reactions that were searched again, with 2.5 times the effort and other random starts, 0 of 263 species and 2 of 32 saddles came out over 4 kJ/mol lower. The largest fall in a barrier was 41 kJ/mol (13%). The reaction enthalpies moved by a mean of 0.1 kJ/mol (0.04%). That leaves out 1 whose repeat hadn't ended.", "doubts": ["Some of these results are doubtful; see the notes after them."], "products_less_reactants": {"enthalpy_at_298_K_kJ_per_mol": {"ωB97M-V": 428.1, "PBE0-D3(BJ)": 414.9, "r²SCAN-D4": 424.4, "ωB97M(2)": 448.9, "CCSD(T)": 456.5}, "agreement": "The 5 values agree on its sign. They span 42 kJ/mol, or 10% of ωB97M-V's.", "its_parts_kJ_per_mol": {"ωB97M-V electronic energy": 445.7, "spin–orbit shift": -1.3, "PBE0-D3(BJ) zero-point energy": -19.9, "heating to 298 K": 3.6}, "PBE0-D3(BJ)_entropy_at_298_K_J_per_mol_K": 178, "ωB97M-V_Gibbs_energy_at_1_bar_kJ_per_mol": {"298 K": 375, "500 K": 339, "700 K": 303}, "D3(BJ)_dispersion's_part_of_PBE0's_value_kJ_per_mol": 15.3}, "the_broken_bond_in_PBE0-D3(BJ)": {"ligand": "OMe", "distances_Å": {"Sc–O": 1.887}, "bond_order": 0.91, "relaxed_force_constant_N_per_m": 269, "ligand's_intrinsic_charge_e": -0.43, "ligand's_Bader_charge_e": -0.69, "electronic_energy_to_part_the_unrelaxed_fragments_kJ_per_mol": 459, "their_relaxation_afterwards_kJ_per_mol": {"the rest": -22, "the ligand": -4}}, "ceilings_on_the_rate": {"method": "A rough ceiling, as no path was searched: the equilibrium constant, times the rate at which the two products would rejoin if every collision of hard spheres 5 Å across did so, and at most kT/h. A barrier to rejoining, a change of spin or the need to line up makes the real rate lower, perhaps by powers of ten. It's the forward rate alone, in the high-pressure limit, so a small molecule at a reactor's pressure can be far slower, and a surface far faster. The rates aren't checked against measurements, and an error of 10 kJ/mol changes one 8-fold at 300 °C. The methods share their entropies, whose error can be tenfold too, and isn't in the spread.", "200 °C": {"log10_of_the_rate_per_s": {"ωB97M-V": -28.1, "PBE0-D3(BJ)": -26.6, "r²SCAN-D4": -27.7, "ωB97M(2)": -30.4, "CCSD(T)": -31.2}, "spread_across_methods_in_powers_of_ten": 4.6, "in_ωB97M-V": {"set_by": "the products' parting", "ΔH_kJ_per_mol": 428, "log10_of_the_prefactor_of_exp(−ΔH/RT)_per_s": 19.1}}, "300 °C": {"log10_of_the_rate_per_s": {"ωB97M-V": -19.9, "PBE0-D3(BJ)": -18.7, "r²SCAN-D4": -19.5, "ωB97M(2)": -21.8, "CCSD(T)": -22.5}, "spread_across_methods_in_powers_of_ten": 3.8, "in_ωB97M-V": {"set_by": "the products' parting", "ΔH_kJ_per_mol": 427, "log10_of_the_prefactor_of_exp(−ΔH/RT)_per_s": 19.0}}, "400 °C": {"log10_of_the_rate_per_s": {"ωB97M-V": -14.1, "PBE0-D3(BJ)": -13.1, "r²SCAN-D4": -13.8, "ωB97M(2)": -15.7, "CCSD(T)": -16.3}, "spread_across_methods_in_powers_of_ten": 3.2, "in_ωB97M-V": {"set_by": "the products' parting", "ΔH_kJ_per_mol": 426, "log10_of_the_prefactor_of_exp(−ΔH/RT)_per_s": 19.0}}}, "species": [{"species": "ScCp2(OMe)", "name": "bis(cyclopentadienyl)(methoxo)scandium", "formula": "C11H13OSc", "spin": "singlet", "starts_relaxed": {"by the learned potential": 32, "by DFT, until clearly higher": 2}, "in_PBE0-D3(BJ)": {"bonds_to_the_centre": [{"ligand": "Cp", "count": 1, "binds": "by 5 of its 5 possible donor atoms", "distances_Å": {"Sc–C": [2.48, 2.481, 2.49, 2.496, 2.497]}, "sum_of_those_bonds'_orders": 0.96, "ligand's_intrinsic_charge_e": -0.46}, {"ligand": "Cp", "count": 1, "binds": "by 5 of its 5 possible donor atoms", "distances_Å": {"Sc–C": [2.474, 2.474, 2.475, 2.475, 2.491]}, "sum_of_those_bonds'_orders": 0.99, "ligand's_intrinsic_charge_e": -0.45}, {"ligand": "OMe", "count": 1, "distances_Å": {"Sc–O": 1.887}, "bond_order": 0.91, "relaxed_force_constant_N_per_m": 269, "ligand's_intrinsic_charge_e": -0.43}], "angles_degrees": {"Cp–Sc–Cp": [134], "Cp–Sc–O": [112, 114]}, "centre's_charge_e": {"intrinsic": 1.34, "Bader": 1.9}, "dipole_moment_D": 0.58, "highest_filled_level_eV": -6.12, "orbital_gap_eV": 4.85, "zero_point_energy_kJ_per_mol": 550.3, "entropy_at_298_K_J_per_mol_K": 477, "strongest_harmonic_infrared_bands_[cm⁻¹,km/mol]": [[399, 84], [533, 101], [802, 328], [1208, 401], [2964, 144]], "atoms_Å": "Sc 0.000 0.000 0.000; C 0.388 -2.081 -1.323; C -0.668 -1.379 -1.950; C -1.772 -1.379 -1.077; C -1.393 -2.050 0.100; C -0.060 -2.496 -0.057; H 1.367 -2.261 -1.742; H -0.638 -0.933 -2.933; H -2.715 -0.887 -1.250; H -2.019 -2.211 0.966; H 0.513 -3.051 0.671; C 2.377 0.653 -0.204; C 2.353 -0.427 0.699; C 1.647 -0.018 1.847; C 1.260 1.329 1.665; C 1.711 1.743 0.400; H 2.845 0.654 -1.178; H 2.780 -1.403 0.532; H 1.456 -0.622 2.722; H 0.695 1.929 2.363; H 1.551 2.715 -0.042; C -1.706 2.657 0.259; O -1.298 1.369 -0.019; H -2.005 3.183 -0.656; H -0.912 3.251 0.737; H -2.571 2.660 0.935"}}, {"species": "ScCp2", "name": "bis(cyclopentadienyl)scandium", "formula": "C10H10Sc", "spin": "doublet", "⟨S²⟩_in_ωB97M-V": 0.751, "starts_relaxed": {"by the learned potential": 32, "by DFT, until clearly higher": 2}, "in_PBE0-D3(BJ)": {"bonds_to_the_centre": [{"ligand": "Cp", "count": 2, "binds": "by 5 of its 5 possible donor atoms", "distances_Å": {"Sc–C": [2.399, 2.401, 2.453, 2.457, 2.49]}, "sum_of_those_bonds'_orders": 1.05, "ligand's_intrinsic_charge_e": -0.58}], "angles_degrees": {"Cp–Sc–Cp": [179]}, "centre's_charge_e": {"intrinsic": 1.16, "Bader": 1.52}, "centre's_intrinsic_spin_population": 0.86, "dipole_moment_D": 0.36, "highest_filled_level_eV": -3.63, "orbital_gap_eV": 2.68, "zero_point_energy_kJ_per_mol": 435.0, "entropy_at_298_K_J_per_mol_K": 422, "strongest_harmonic_infrared_bands_[cm⁻¹,km/mol]": [[394, 21], [748, 80], [790, 176], [1004, 65], [1029, 53]], "atoms_Å": "Sc 0.000 0.000 0.000; C -1.691 0.811 1.496; C -2.271 -0.244 0.739; C -1.635 -1.451 1.122; C -0.672 -1.145 2.106; C -0.701 0.245 2.338; H -1.988 1.849 1.474; H -3.087 -0.151 0.038; H -1.858 -2.436 0.740; H -0.018 -1.855 2.593; H -0.088 0.781 3.047; C 0.988 1.532 -1.558; C 2.082 0.999 -0.831; C 2.183 -0.373 -1.136; C 1.160 -0.701 -2.049; C 0.415 0.475 -2.316; H 0.682 2.568 -1.576; H 2.735 1.550 -0.170; H 2.915 -1.058 -0.733; H 0.986 -1.676 -2.480; H -0.405 0.562 -3.012"}}, {"species": "OMe", "name": "methoxyl radical", "formula": "CH3O", "smiles": "C[O]", "spin": "doublet", "⟨S²⟩_in_ωB97M-V": 0.754}], "notes_on_the_results": {"doubts": ["ωB97M-V's reaction energy is 28 kJ/mol below CCSD(T)'s 474 (both electronic), so the main value is unsure."]}, "run_times": ["search over shapes, conformers and spins, with the learned potential OrbMol-v2, 3 runs (5 to 26 atoms): 16 to 158 s each on 4 vCPUs (AMD EPYC).", "PBE0-D3(BJ) relaxations and vibrations, in the DFT code (26 atoms): 347 s on 16 vCPUs (AMD EPYC).", "single points in four functionals, with PBE0's charges and bond orders, in the DFT code (26 atoms): 155 s on 16 vCPUs (AMD EPYC).", "PBE0-D3(BJ) relaxations and vibrations, in the DFT code (21 atoms): 555 s on 8 vCPUs (AMD EPYC).", "single points in four functionals, with PBE0's charges and bond orders, in the DFT code (21 atoms): 391 s on 8 vCPUs (AMD EPYC).", "PBE0-D3(BJ) relaxations and vibrations, in the DFT code (5 atoms): 26 s on 4 vCPUs (AMD EPYC).", "single points in four functionals, with PBE0's charges and bond orders, in the DFT code (5 atoms): 17 s on 4 vCPUs (AMD EPYC).", "CCSD(T) in a triple-zeta basis, and MP2 in a quadruple-zeta one, in the DFT code, 2 runs (21 to 26 atoms): 51 to 139 s each on one H200.", "CCSD(T) in a triple-zeta basis, and MP2 in a quadruple-zeta one, in the DFT code (5 atoms): 16 s on 4 vCPUs (AMD EPYC).", "PBE0-D3(BJ) single points of the two unrelaxed fragments, in the DFT code (21 atoms): 29 s on 8 vCPUs (AMD EPYC)."]}